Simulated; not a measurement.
{"material": "amorphous SiO₂/largely crystalline HfO₂ with an oxide layer of 75% Mo and 25% Pb", "family": "dipole layers between amorphous silica and largely crystalline hafnia", "design": {"dopant": "Mo", "codopant": "Pb", "share": 25}, "added_cations_1e14_per_cm2": {"Mo": 5.44, "Pb": 1.81}, "method": "Learned potentials made this structure. NEP89 quenched the two films, and PET-MAD relaxed them, and then, with every mass set to 25 u, melted the middle of the stack at 5000 K, held it at 3200 K for 4.5 ps, cooled it to 1400 K in 9 ps and then to 100 K, and relaxed it. r²SCAN at 500 eV (PAW, Γ point, dipole correction) then relaxed it for up to 12 steps, towards 0.12 eV/Å. Atoms tagged 0 stayed where the potentials put them, and those tagged 2 moved as one body. The undoped stacks' and crystalline oxides' values were calculated beforehand in the DFT code, with the same PAW files. A threshold shift is the vacuum step of a blank, which is the same stack with a layer of HfO₂, less this stack's.", "check_against_measurements": "This method missed its check: for six elements, differences between mean shifts were 0.32 V off, where 0.25 was allowed and predicting no change gives 0.44. That supports a large change's direction, and not its size. The other quantities are unchecked. No measured shift was compared for Mo. No measured shift was compared for Pb.", "limits": "There is no silicon channel, gate metal or fixed charge, and the layer was put at the interface by hand. The potentials have no explicit long-range electrostatics. PET-MAD's energies favour large dipoles more than r²SCAN's do, so it probably exaggerates differences between layers. The slab's free faces can set its gap. The melt's height is fixed by an assumed volume for each oxide, which the added thickness mostly repeats.", "note": "This is one small glass. Its step scatters from glass to glass by 0.6 to 1.2 V, depending on the layer, so only the mean of many is a prediction. A state's shares are as the DFT code divides it among the atoms, and another division would give other shares.", "zero_of_the_shifts": "The blank only adds HfO₂ to HfO₂, which should shift nothing, yet its vacuum step lies 0.26 ± 0.05 V from that of the stack with no layer, for an unknown cause. So the zero of these shifts is unsure by about that much, and those from the blank were mostly more negative than the measured ones.", "threshold_shift_of_all_cells_V": {"mean": -0.467, "standard_error": 0.072, "cells": 124, "mean_from_the_stack_with_no_layer": -0.209}, "r2SCAN": {"vacuum_step_hafnia_less_silica_eV": -2.268, "slab_gap_eV": 1.227, "highest_filled_state_shares": {"Si": 0.05, "O": 0.95, "Hf": 0.0, "Mo": 0.0, "Pb": 0.0}, "lowest_empty_state_shares": {"Si": 0.0, "O": 0.38, "Hf": 0.05, "Mo": 0.56, "Pb": 0.01}, "threshold_shift_V": 0.355, "largest_force_left_eV_per_angstrom": 0.618, "dopants": {"Mo": {"effective_coordination_number": 4.01, "oxygen_bond_angstrom": 1.792, "share_of_its_oxygens_on_Si": 0.12, "share_of_its_oxygens_on_Hf": 0.58}, "Pb": {"effective_coordination_number": 4.29, "oxygen_bond_angstrom": 2.481, "share_of_its_oxygens_on_Si": 0.5, "share_of_its_oxygens_on_Hf": 0.1}}, "Si_O_Si_bridges": 46, "oxygens_on_one_Si": 5, "O_O_bonds": 0}, "structure_from_the_learned_potentials": {"cell_angstrom": [10.5, 10.5, 30.0], "elements": "Si Si O O O O Si Si O Si Si Si O O Si O O O O O Si Si Si O Si Si O O Si Si O Si O O O O O Si Si O O O O O O O O O O O Si O Si O O O Si O O O Si O O O O O O O O Si Si O O O O O O O O Hf Hf O Hf Hf O O Hf O O Hf Hf O O O Hf O O O O O O O Hf O O Hf Hf Hf Hf O O Hf Hf O O O Hf Hf O O O O O O Hf O O Hf Hf O O O O Hf O O Hf O O O Hf O Hf O O Mo O Pb O Mo O O O O Pb O Mo O O O Mo O O O O O O O O Mo Mo O", "tags": "0101000101110111110101010110000011101111000110111011010110100001100110101222221122222221122112121212111111122221122122211121221212122111112211111111111111111111111111111111", "positions_angstrom": [[0.085, 1.847, 6.121], [1.137, 8.26, 9.341], [5.733, 1.923, 8.784], [3.033, 1.25, 10.964], [9.48, 2.924, 5.49], [9.494, 8.159, 6.061], [8.336, 3.964, 6.117], [1.764, 0.238, 11.17], [6.788, 7.422, 5.831], [3.23, 2.84, 11.134], [6.852, 2.125, 9.888], [4.505, 2.257, 13.73], [6.843, 3.628, 5.542], [3.673, 7.404, 12.256], [4.909, 7.371, 11.166], [1.808, 3.577, 11.44], [5.665, 5.923, 11.276], [7.919, 7.606, 13.177], [8.656, 5.58, 6.012], [7.575, 10.103, 12.805], [0.212, 9.227, 6.412], [0.307, 2.92, 11.292], [4.4, 2.756, 8.389], [10.092, 3.715, 12.575], [8.275, 7.118, 6.493], [8.686, 7.281, 9.613], [1.601, 9.796, 9.923], [4.267, 8.167, 5.05], [3.259, 9.254, 5.8], [3.869, 7.798, 8.168], [1.657, 8.867, 5.689], [5.261, 3.991, 5.803], [0.696, 9.008, 20.562], [8.165, 5.936, 10.393], [9.969, 8.825, 12.428], [4.216, 2.88, 5.178], [5.868, 8.45, 11.943], [7.028, 1.087, 12.563], [7.053, 5.06, 11.162], [3.773, 3.404, 9.727], [1.594, 2.156, 5.572], [10.28, 0.24, 5.925], [2.362, 7.375, 8.596], [4.685, 7.82, 9.627], [2.146, 1.769, 16.665], [8.092, 7.309, 8.113], [8.287, 1.681, 9.296], [4.222, 3.168, 12.401], [6.833, 3.678, 10.36], [3.715, 9.208, 7.37], [8.59, 3.522, 13.269], [8.065, 8.513, 10.525], [5.203, 6.975, 5.729], [7.54, 4.624, 12.67], [8.313, 3.641, 7.697], [8.276, 2.078, 12.606], [7.484, 8.687, 12.015], [0.012, 2.103, 7.723], [10.247, 7.331, 9.46], [4.516, 6.73, 7.169], [3.172, 1.799, 5.849], [5.078, 5.465, 5.103], [3.427, 1.845, 7.46], [0.508, 1.302, 11.411], [10.074, 3.38, 9.914], [3.462, 0.288, 5.293], [4.916, 3.97, 7.415], [5.968, 1.573, 13.688], [6.376, 1.159, 11.098], [9.313, 2.744, 8.591], [2.149, 8.069, 12.255], [0.502, 9.185, 8.031], [10.251, 5.224, 19.346], [4.384, 4.245, 23.138], [1.908, 2.489, 24.895], [4.717, 5.994, 24.949], [9.966, 2.487, 24.95], [1.908, 5.992, 24.896], [4.659, 7.574, 20.455], [3.764, 3.171, 17.145], [3.274, 9.491, 23.422], [7.157, 9.493, 24.894], [5.862, 7.74, 24.524], [0.61, 4.237, 24.525], [4.384, 0.742, 23.138], [1.856, 7.742, 22.937], [0.609, 7.738, 24.524], [3.104, 9.776, 21.206], [7.966, 7.414, 20.114], [0.612, 0.738, 24.525], [8.525, 9.49, 23.422], [7.846, 9.971, 18.74], [1.376, 9.939, 15.258], [9.636, 0.739, 23.137], [0.543, 1.011, 17.897], [7.107, 7.738, 22.937], [5.273, 6.699, 17.718], [1.908, 9.49, 24.895], [0.752, 2.856, 20.734], [7.158, 5.993, 24.897], [3.286, 5.13, 16.592], [5.846, 10.117, 20.677], [4.218, 0.695, 20.003], [9.518, 1.019, 16.356], [9.138, 7.484, 17.834], [8.338, 2.617, 16.742], [2.468, 3.966, 20.633], [3.273, 5.994, 23.422], [5.859, 0.74, 24.525], [4.716, 9.49, 24.949], [7.154, 2.49, 24.894], [1.189, 0.545, 20.941], [2.675, 7.792, 20.551], [9.967, 5.988, 24.947], [1.857, 4.241, 22.939], [6.98, 1.002, 16.633], [8.523, 2.488, 23.423], [8.524, 5.989, 23.422], [4.714, 2.494, 24.95], [8.379, 9.621, 21.296], [8.493, 2.373, 21.35], [9.734, 6.012, 13.938], [9.634, 4.236, 23.138], [4.683, 9.552, 18.385], [3.274, 2.493, 23.422], [7.106, 0.74, 22.938], [2.51, 7.368, 18.585], [5.859, 4.242, 24.526], [9.369, 8.823, 19.622], [7.104, 4.242, 22.939], [2.632, 5.925, 21.228], [1.857, 0.743, 22.937], [9.635, 7.74, 23.135], [6.423, 8.196, 20.966], [7.616, 4.612, 20.038], [4.168, 0.024, 15.823], [7.558, 0.828, 20.434], [10.119, 2.85, 17.916], [4.385, 7.742, 23.136], [9.966, 9.488, 24.949], [9.474, 3.28, 19.845], [5.82, 2.058, 20.408], [8.507, 9.829, 16.776], [3.689, 7.784, 15.798], [5.668, 3.849, 17.859], [9.877, 7.813, 13.796], [8.345, 4.742, 17.216], [1.217, 5.015, 14.078], [2.153, 0.683, 19.21], [5.375, 10.408, 17.009], [3.411, 1.044, 13.645], [2.092, 9.705, 12.422], [3.251, 2.168, 21.221], [0.872, 1.933, 14.252], [5.942, 7.484, 14.637], [10.289, 9.648, 17.848], [6.151, 3.739, 19.596], [7.799, 2.342, 18.846], [4.237, 2.97, 15.15], [9.295, 8.668, 15.262], [2.078, 0.947, 14.938], [0.436, 5.699, 16.53], [1.352, 7.436, 13.592], [1.536, 7.563, 10.909], [4.637, 1.474, 18.061], [4.769, 4.46, 20.355], [8.524, 3.381, 14.874], [2.688, 3.66, 18.736], [9.99, 0.844, 19.781], [3.648, 6.782, 17.228], [9.683, 5.793, 17.718], [6.542, 9.059, 16.25]]}, "structure_after_r2SCAN": {"cell_angstrom": [10.5, 10.5, 30.0], "elements": "Si Si O O O O Si Si O Si Si Si O O Si O O O O O Si Si Si O Si Si O O Si Si O Si O O O O O Si Si O O O O O O O O O O O Si O Si O O O Si O O O Si O O O O O O O O Si Si O O O O O O O O Hf Hf O Hf Hf O O Hf O O Hf Hf O O O Hf O O O O O O O Hf O O Hf Hf Hf Hf O O Hf Hf O O O Hf Hf O O O O O O Hf O O Hf Hf O O O O Hf O O Hf O O O Hf O Hf O O Mo O Pb O Mo O O O O Pb O Mo O O O Mo O O O O O O O O Mo Mo O", "tags": "0101000101110111110101010110000011101111000110111011010110100001100110101222221122222221122112121212111111122221122122211121221212122111112211111111111111111111111111111111", "positions_angstrom": [[0.085, 1.847, 6.121], [1.152, 8.274, 9.336], [5.733, 1.923, 8.784], [3.062, 1.287, 10.892], [9.48, 2.924, 5.49], [9.494, 8.159, 6.061], [8.336, 3.964, 6.117], [1.793, 0.277, 11.144], [6.788, 7.422, 5.831], [3.266, 2.872, 11.074], [6.869, 2.141, 9.861], [4.669, 2.23, 13.552], [6.843, 3.628, 5.542], [3.763, 7.496, 12.255], [4.984, 7.427, 11.148], [1.858, 3.608, 11.417], [5.711, 5.961, 11.26], [8.022, 7.612, 13.17], [8.656, 5.58, 6.012], [7.73, 10.118, 12.774], [0.212, 9.227, 6.412], [0.349, 2.961, 11.266], [4.4, 2.756, 8.389], [10.167, 3.783, 12.537], [8.275, 7.118, 6.493], [8.731, 7.268, 9.586], [1.598, 9.824, 9.912], [4.267, 8.167, 5.05], [3.259, 9.254, 5.8], [3.869, 7.798, 8.168], [1.657, 8.867, 5.689], [5.261, 3.991, 5.803], [1.088, 9.0, 20.342], [8.214, 5.927, 10.369], [10.045, 8.783, 12.362], [4.216, 2.88, 5.178], [5.982, 8.478, 11.927], [7.194, 1.097, 12.505], [7.082, 5.077, 11.121], [3.774, 3.47, 9.684], [1.594, 2.156, 5.572], [10.28, 0.24, 5.925], [2.362, 7.375, 8.596], [4.705, 7.862, 9.619], [2.586, 2.184, 16.75], [8.092, 7.309, 8.113], [8.305, 1.676, 9.296], [4.34, 3.185, 12.281], [6.835, 3.69, 10.34], [3.715, 9.208, 7.37], [8.671, 3.598, 13.22], [8.137, 8.511, 10.494], [5.203, 6.975, 5.729], [7.581, 4.655, 12.631], [8.313, 3.641, 7.697], [8.406, 2.126, 12.575], [7.608, 8.692, 11.994], [0.012, 2.103, 7.723], [10.295, 7.307, 9.472], [4.516, 6.73, 7.169], [3.172, 1.799, 5.849], [5.078, 5.465, 5.103], [3.427, 1.845, 7.46], [0.558, 1.349, 11.437], [10.091, 3.391, 9.903], [3.462, 0.288, 5.293], [4.916, 3.97, 7.415], [6.13, 1.597, 13.629], [6.464, 1.159, 11.085], [9.313, 2.744, 8.591], [2.238, 8.148, 12.236], [0.502, 9.185, 8.031], [11.159, 4.914, 19.434], [4.819, 4.248, 22.955], [2.342, 2.492, 24.712], [5.151, 5.997, 24.766], [10.401, 2.49, 24.767], [2.342, 5.995, 24.713], [5.031, 7.64, 20.255], [4.277, 3.388, 17.087], [3.708, 9.494, 23.239], [7.591, 9.496, 24.711], [6.296, 7.743, 24.341], [1.044, 4.239, 24.342], [4.818, 0.745, 22.956], [2.291, 7.745, 22.754], [1.044, 7.741, 24.341], [3.492, 9.807, 21.029], [8.265, 7.479, 19.762], [1.047, 0.74, 24.342], [8.959, 9.493, 23.239], [8.156, 10.0, 18.56], [1.654, 10.585, 15.706], [10.071, 0.742, 22.954], [0.961, 0.981, 17.624], [7.541, 7.741, 22.754], [5.596, 6.993, 17.442], [2.342, 9.492, 24.712], [1.21, 2.682, 20.694], [7.593, 5.996, 24.714], [3.932, 5.221, 16.252], [6.227, 10.134, 20.545], [4.626, 0.76, 19.872], [9.747, 1.192, 16.189], [10.338, 7.197, 18.061], [8.641, 2.783, 16.696], [2.76, 4.02, 20.497], [3.707, 5.996, 23.24], [6.294, 0.743, 24.342], [5.15, 9.493, 24.766], [7.589, 2.492, 24.711], [1.585, 0.532, 20.753], [3.058, 7.808, 20.39], [10.402, 5.991, 24.764], [2.291, 4.244, 22.756], [7.216, 1.183, 16.526], [8.958, 2.49, 23.24], [8.958, 5.991, 23.239], [5.148, 2.497, 24.768], [8.791, 9.588, 21.117], [8.923, 2.307, 21.215], [9.914, 6.027, 13.961], [10.069, 4.239, 22.956], [4.974, 9.697, 18.27], [3.708, 2.496, 23.239], [7.541, 0.743, 22.755], [2.834, 7.293, 18.458], [6.293, 4.245, 24.343], [9.78, 8.828, 19.38], [7.538, 4.245, 22.756], [3.098, 5.945, 21.095], [2.291, 0.746, 22.754], [10.069, 7.742, 22.952], [6.811, 8.209, 20.771], [8.212, 4.581, 19.961], [4.402, 0.216, 15.742], [7.948, 0.796, 20.292], [10.593, 2.858, 17.775], [4.82, 7.745, 22.953], [10.401, 9.491, 24.766], [9.976, 3.135, 19.745], [6.266, 2.101, 20.275], [8.715, 10.057, 16.588], [3.74, 7.953, 15.705], [6.281, 3.916, 17.713], [10.024, 7.811, 13.764], [9.041, 4.819, 17.272], [1.456, 5.035, 13.928], [2.532, 0.703, 19.02], [5.653, 10.547, 16.882], [3.526, 1.06, 13.509], [2.152, 9.771, 12.394], [3.709, 2.267, 21.034], [1.321, 2.483, 14.366], [6.128, 7.538, 14.555], [10.469, 9.684, 17.602], [6.698, 3.782, 19.504], [8.243, 2.336, 18.741], [4.258, 2.852, 14.999], [9.495, 8.681, 15.252], [2.509, 1.435, 15.02], [1.234, 5.398, 16.425], [1.477, 7.566, 13.613], [1.604, 7.594, 10.92], [5.026, 1.621, 17.977], [5.353, 4.568, 20.224], [8.6, 3.512, 14.823], [3.258, 3.978, 18.62], [10.386, 0.846, 19.566], [3.946, 6.869, 17.033], [10.62, 5.506, 17.764], [6.772, 9.237, 16.07]]}, "run_times": ["melt and quench of 2 cells with the learned potential PET-MAD, 64 runs (172 atoms): 2,298 to 9,386 s each on 4 vCPUs (AMD EPYC, Intel Xeon).", "r²SCAN relaxation, 128 runs (172 atoms): 112 to 1,208 s each on 16 vCPUs (AMD EPYC, Intel Xeon).", "HSE06 single point, 4 runs (172 atoms): 526 to 946 s each on 16 vCPUs (AMD EPYC, Intel Xeon)."]}